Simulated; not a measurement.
{"formula": "AgAlSnTe4", "space_group": "I-4", "property": "infrared spectrum", "method": {"name": "r²SCAN+rVV10, from the harmonic vibrations at Γ and the Born charges, with the response to a field in r²SCAN", "program": "dft", "known_error": "In our tests of r²SCAN on 200 measured infrared and Raman lines of 41 crystals, half of the frequencies were within 1.6% and nine in ten within 7%, soft ones worst, but no intensity was compared with a measurement."}, "notes": ["By symmetry, the optical modes are 3A, seen in Raman spectra alone; and 5B + 5E, seen in both Raman and infrared spectra.", "Only a few kinds of bond are examined in naming a mode's motion, so it may also stretch others.", "The lines are at their harmonic, transverse frequencies. Stability away from Γ wasn't calculated. Intensities are areas, averaged over directions and for a mole of the formula as it's written. A relative one has the largest as 100, and is null where symmetry forbids the line. Brackets give the direction of the field that is absorbed. Only the main shares of the kinetic energy are given.", "The values leave out spin–orbit coupling.", "The remaining notes are on the crystal's structure and ground state.", "r²SCAN+rVV10 puts Cu's and Ag's filled d levels too high, so such a compound's gap is typically 0.6 to 1.1 eV too narrow, and can close.", "With spin–orbit coupling a gap in r²SCAN+rVV10 is usually too narrow, so it needn't be nearer the real one than the gap without."], "values": {"infrared_active_lines": 10, "strongest_line_cm-1": 315, "its_intensity_km_per_mol": 510, "total_intensity_km_per_mol": 1153, "highest_polar_longitudinal_frequency_cm-1": 324, "lines": [{"frequency_cm-1": 43, "symmetry": "E (⊥ c)", "relative_intensity": 1, "raman_active": true, "kinetic_energy": "Te 62%, Ag 33%"}, {"frequency_cm-1": 58, "symmetry": "B (∥ c)", "relative_intensity": 2, "raman_active": true, "kinetic_energy": "Ag 40%, Te 37%, Sn 21%"}, {"frequency_cm-1": 68, "symmetry": "E (⊥ c)", "relative_intensity": 2, "raman_active": true, "kinetic_energy": "Te 61%, Sn 25%"}, {"frequency_cm-1": 94, "symmetry": "B (∥ c)", "relative_intensity": 0, "raman_active": true, "kinetic_energy": "Te 89%"}, {"frequency_cm-1": 97, "symmetry": "A", "relative_intensity": null, "raman_active": true, "kinetic_energy": "Te 100%"}, {"frequency_cm-1": 121, "symmetry": "E (⊥ c)", "relative_intensity": 8, "raman_active": true, "kinetic_energy": "Te 55%, Ag 43%"}, {"frequency_cm-1": 126, "symmetry": "A", "relative_intensity": null, "raman_active": true, "kinetic_energy": "Te 100%"}, {"frequency_cm-1": 129, "symmetry": "B (∥ c)", "relative_intensity": 13, "raman_active": true, "kinetic_energy": "Te 50%, Ag 43%"}, {"frequency_cm-1": 141, "symmetry": "A", "relative_intensity": null, "raman_active": true, "kinetic_energy": "Te 100%"}, {"frequency_cm-1": 180, "symmetry": "E (⊥ c)", "relative_intensity": 34, "raman_active": true, "kinetic_energy": "Sn 55%, Te 45%", "motion": "stretches Sn–Te"}, {"frequency_cm-1": 192, "symmetry": "B (∥ c)", "relative_intensity": 21, "raman_active": true, "kinetic_energy": "Sn 53%, Te 46%", "motion": "stretches Sn–Te"}, {"frequency_cm-1": 260, "symmetry": "B (∥ c)", "relative_intensity": 45, "raman_active": true, "kinetic_energy": "Al 87%", "motion": "stretches Al–Te"}, {"frequency_cm-1": 315, "symmetry": "E (⊥ c)", "relative_intensity": 100, "raman_active": true, "kinetic_energy": "Al 89%", "motion": "stretches Al–Te"}]}, "structure": {"cell": {"a": 6.252, "c": 11.812}, "sites": [["Ag", "2a", 0, 0, 0], ["Al", "2c", 0, 0.5, 0.25], ["Sn", "2b", 0, 0, 0.5], ["Te", "8g", 0.2382, 0.2608, 0.6424]], "relaxed_in": "r²SCAN+rVV10", "starting_structure": "a calculated one, made by putting other elements into a structure from the Materials Project or the Crystallography Open Database and relaxing it with the learned potential PET-OMat"}, "ground_state": {"method": "r²SCAN+rVV10", "program": "dft", "energy_above_hull_meV_per_atom": 8, "magnetic_order": "none"}, "notes_on_the_results": {"notes": ["The Born charges, as means over directions and each element's atoms, are 1.02 for Ag, 2.42 for Al, 2.76 for Sn and −1.55 for Te. A line's dipole needn't follow from the mean Born charges, since their principal values run from −2.25 to −0.70 for Te."]}, "run_times": {"this_property": ["r²SCAN+rVV10 finite-difference Γ-point phonons with their ground state (7 atoms, 5×5×5 k-mesh): 68 s on 16 vCPUs (AMD EPYC).", "r²SCAN DFPT permittivity and Born charges with their ground state (7 atoms, 5×5×5 k-mesh, 7×7×7 k-mesh for the density and further k-points of its own for the field's response): 50 s on 16 vCPUs (AMD EPYC).", "Together these used 31 vCPU-minutes."]}}